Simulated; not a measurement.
{"formula": "CoAl2F9", "space_group": "C2/m", "property": "magnetic ordering temperature, exchange couplings and magnons", "method": {"name": "r²SCAN+U (U = 2.3 eV on Co) fit to collinear orders' energies, with a classical Monte Carlo", "program": "The DFT code and UppASD 6.0.2", "known_error": "On oxides and fluorides with a U it was mostly too low, and came within a quarter of the measured ordering temperature for 7 of 9 in our first test but only 1 of 11 in a second, where it gave 0.1 to 2 times the measured one, and it was far too high for a ferromagnetic iodide."}, "notes": ["These values belong to the calculated collinear order, which may well not be the real one, and another order would have others.", "The couplings are from the energies of collinear orders, with the relaxed crystal held. 17 runs were made, in cells of up to 48 atoms. The k-meshes have 16 to 36 points.", "The model leaves out anisotropy, which can hold a collinear order against a small gain.", "The Curie–Weiss temperature is much rougher than an ordering temperature, and can have the wrong sign where couplings compete.", "A coupling's neighbours are the number of such pairs that an atom of its first site has, on average.", "With the same couplings, quantum spins S would have mean-field and Curie–Weiss temperatures (S + 1)/S times as large as these classical ones.", "With a U the couplings and magnons may still be too strong. Classical spins order too low, which can hide that in the temperature.", "The remaining notes are on the crystal's structure and ground state.", "In our tests on five chlorides and bromides, the gap in r²SCAN with a U was up to 1.5 eV too narrow. We have tested no fluoride, whose gap may be several eV too narrow.", "r²SCAN+U can choose the wrong magnetic order, or give one to a crystal that really has none.", "With a U, an order of the d orbitals can distort a crystal far more than it really does."], "caution": "Some of these results are doubtful; see the notes after them.", "structure": {"cell": {"a": 8.994, "b": 5.151, "c": 6.393, "beta": 90.1}, "sites": [["Co", "2a", 0, 0, 0], ["Al", "4i", 0.3335, 0, 0.3411], ["F", "2d", 0, 0.5, 0.5], ["F", "4f", 0.25, 0.25, 0.5], ["F", "4i", 0.1752, 0, 0.1724], ["F", "8j", 0.083, 0.254, 0.822]], "relaxed_in": "r²SCAN+U (U = 2.3 eV on Co)", "starting_structure": "a calculated one, made by putting other elements into a structure from the Materials Project or the Crystallography Open Database and relaxing it with the learned potential PET-OMat"}, "values": {"neel_temperature_K": null, "mean_field_temperature_K": null, "curie_weiss_temperature_K": -18, "model_keeps_the_order": false, "magnon_bandwidth_meV": null, "mean_spins_with_what_they_induce_μB": {"Co": 4.0}, "chief_couplings": [{"pair": "Co–Co", "distance_Å": 5.15, "neighbours": 2, "spins": "opposed", "J_meV": -1.04}, {"pair": "Co–Co", "distance_Å": 5.18, "neighbours": 4, "spins": "half opposed", "J_meV": -0.62}, {"pair": "Co–Co", "distance_Å": 6.39, "neighbours": 2, "spins": "parallel", "J_meV": -0.01}, {"pair": "Co–Co", "distance_Å": 8.22, "neighbours": 6, "spins": "67% opposed", "J_meV": -0.01}]}, "ground_state": {"method": "r²SCAN+U", "program": "dft", "energy_above_hull_meV_per_atom": 34, "magnetic_order": "antiferromagnetic"}, "notes_on_the_results": {"notes": ["They are fitted to E = −Σ J e·e over pairs of unit vectors, so a positive J favours parallel spins. There are 7 couplings, out to 8.2 Å, which take in those of longer bonds. The fit misses the energies by 0.00 meV per spin, where those energies span 3.4 meV per spin.", "All of one atom's couplings add up to: Co +2.10 meV. In such a sum each counts as positive where it favours this order. In the model, parallel spins lie 3.4 meV per spin above this order, with the structure held.", "Cooled in UppASD, the model ends in a spiral or canted state, 0.20 meV per spin below this order. That gain is 15.7% of the cooled state's energy. In that state the Co–Co pairs at 5.18 Å that are parallel in this order have a mean cosine of −0.31, and the Co–Co pairs at 5.18 Å that are opposed in this order have a mean cosine of −0.31.", "In a classical Monte Carlo (UppASD) the cooled state orders at 3.1 K, against 9.5 K in mean field. Since that state isn't the collinear order that was calculated, neither of its temperatures is given as a value.", "The remaining notes are on the crystal's structure and ground state.", "The crystal's structure is within 0.1 Å of space group P-3m1.", "The crystal's relaxation began in space group P-3m1 with 12 atoms in the primitive cell, and didn't keep that symmetry."]}, "run_times": {"this_property": ["r²SCAN+U single point, 17 runs (spin-polarised): from 10 s (24 atoms, 36 k-points) to 40 s (48 atoms, 3×3×3 k-mesh) on 16 vCPUs (AMD EPYC), summing to 6.4 min.", "UppASD, classical Heisenberg Monte Carlo temperature scan with the model's ground state (2 spins and 14 couplings per cell, supercells of some thousands of spins): 29 s on 16 vCPUs (AMD EPYC).", "Together these used 1.8 vCPU-hours."]}}